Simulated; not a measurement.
{"material": "amorphous Sb₃₃Ge₅Te₆₂", "nominal_atomic_percent": {"Ge": 5.0, "Sb": 33.0, "Te": 62.0}, "how_its_cells_were_made": "A learned potential (a NEP) cooled 6 melts of about 100 atoms (starting temperature 1200 K) at 2.1 K/ps, under 0.3 GPa, and another, PET-MAD, annealed them. VASP, in r²SCAN+rVV10 without spin, then relaxed each glass's atoms and volume at 0 K. The melts were cooled under a load, which was chosen to bring six trial glasses near their measured densities. So fast a quench leaves more disorder than a real glass has, and the composition may really crystallise or unmix.", "cell": "Number 6 of 6. One cell's values scatter about the glass's.", "atoms_in_the_cell": {"Ge": 5, "Sb": 34, "Te": 63}, "structure": {"method": "A learned potential's quench, last relaxed in r²SCAN+rVV10 by our DFT code.", "cubic_cell_side_angstrom": 15.302, "positions_angstrom": {"Ge": [[3.31, 14.63, 13.65], [10.39, 1.13, 11.5], [1.37, 14.05, 5.35], [9.53, 10.65, 13.02], [6.02, 2.55, 0.04]], "Sb": [[3.33, 4.06, 2.54], [9.2, 14.05, 7.98], [9.56, 1.52, 2.37], [4.54, 10.38, 13.79], [0.01, 9.8, 4.53], [8.83, 9.55, 1.45], [6.63, 2.13, 10.18], [5.53, 7.32, 7.87], [1.4, 10.4, 8.49], [15.28, 5.97, 15.08], [2.64, 4.3, 7.36], [0.66, 12.02, 12.21], [8.91, 10.74, 4.94], [5.07, 14.43, 4.15], [0.42, 1.79, 0.39], [14.04, 15.03, 7.96], [11.79, 4.57, 10.05], [8.76, 0.24, 13.5], [7.77, 15.1, 5.59], [4.57, 4.77, 11.42], [12.05, 13.51, 4.8], [14.3, 0.81, 11.78], [2.29, 1.71, 8.71], [5.45, 3.83, 6.42], [13.73, 7.49, 7.8], [1.97, 12.14, 1.4], [12.05, 6.53, 3.8], [9.32, 4.17, 1.1], [11.24, 12.87, 0.64], [6.34, 10.83, 6.2], [6.48, 6.6, 14.54], [13.66, 9.66, 0.56], [2.59, 8.01, 1.95], [13.38, 8.42, 11.93]], "Te": [[0.84, 14.31, 10.46], [1.11, 8.02, 6.94], [5.52, 1.3, 7.7], [11.57, 4.75, 5.94], [11.48, 10.13, 2.4], [9.48, 8.24, 14.35], [9.32, 6.8, 3.16], [6.11, 4.46, 1.93], [12.47, 8.85, 5.55], [8.58, 12.09, 15.21], [14.29, 4.97, 6.42], [11.66, 0.46, 6.45], [3.32, 1.34, 0.28], [7.1, 5.07, 8.46], [2.18, 14.61, 2.84], [12.61, 6.84, 14.61], [3.3, 6.31, 4.27], [0.42, 1.08, 6.09], [3.61, 13.49, 6.52], [12.12, 14.55, 10.82], [3.96, 5.22, 14.12], [14.75, 2.41, 9.43], [6.23, 7.19, 5.03], [3.13, 9.21, 10.39], [1.5, 9.78, 14.66], [3.43, 2.16, 11.38], [6.05, 11.94, 3.38], [4.74, 12.84, 15.21], [2.89, 10.23, 3.66], [9.39, 13.67, 3.65], [10.87, 8.62, 10.41], [6.94, 10.43, 11.95], [15.13, 7.59, 2.74], [5.65, 8.89, 0.75], [10.52, 11.68, 7.12], [12.64, 11.52, 13.85], [6.34, 7.69, 11.87], [0.4, 3.67, 13.54], [8.9, 7.89, 5.99], [8.47, 2.42, 4.9], [6.17, 14.82, 11.39], [14.08, 10.26, 9.55], [7.69, 9.02, 8.43], [14.19, 5.99, 10.74], [11.21, 0.31, 14.93], [12.64, 2.24, 3.31], [2.55, 5.91, 9.76], [12.17, 4.14, 1.12], [3.35, 11.91, 11.2], [8.21, 3.34, 13.86], [6.55, 12.85, 8.15], [7.11, 0.47, 1.33], [14.81, 12.53, 6.39], [9.38, 2.05, 9.25], [0.76, 13.85, 14.4], [9.79, 6.22, 11.16], [8.57, 13.36, 11.4], [11.93, 3.08, 12.44], [0.16, 3.27, 2.72], [14.55, 11.81, 2.4], [1.12, 7.53, 12.98], [3.39, 2.2, 4.63], [13.46, 14.96, 2.61]]}}, "density": {"method": "The volume that VASP's r²SCAN+rVV10 gave after the learned potential's quench.", "known_error": "It was about 4% under the measured density in 32 chalcogenide glasses and films.", "g_per_cm3": 5.81}, "thermal_conductivity": {"method": "Calculated by the harmonic theory of Allen and Feldman, in r²SCAN+rVV10 without spin, by our plane-wave PAW DFT code. That relaxed the cell's atoms again at its volume, to 0.003 eV/Å, and found its force constants by perturbation theory, at 300 eV and Γ. They were interpolated to 4×4×4 wavevectors. The long-ranged forces of the Born charges are left out in this cell, and the levels there are smeared by 0.05 eV. A mode's diffusivity sums its couplings to the others by the heat flux, and we gave that sum's delta function a Gaussian's standard deviation of 0.26 meV, which is four spacings of the lower half of the modes. The modes have Bose–Einstein statistics, and the structure is frozen at every temperature. Anharmonicity, the long free paths of sound waves, any electrons' heat and a film's interfaces are left out.", "known_error": "It usually reads low, and it failed its check on changes. For about 35 chalcogenide glasses and films at room temperature, it gave a median of about 0.75 of the measured value, and 0.6 to 1.15 for eight in ten. Most bulk selenides read about 0.7, as did Ge₂Sb₂Te₅, the best-measured film, while one laboratory's films and two Te-rich glasses mostly read high. It followed the changes among bulk Ge–Ga–Se glasses, but among like tellurides it did worse than assuming none. Other temperatures are unchecked, and many such glasses soften or crystallise below 600 K.", "at_300_k_w_per_m_k": 0.15, "along_x_y_and_z_at_300_k_w_per_m_k": [0.168, 0.149, 0.133], "by_temperature_w_per_m_k": {"100 K": 0.141, "150 K": 0.146, "200 K": 0.149, "250 K": 0.15, "300 K": 0.15, "400 K": 0.151, "500 K": 0.151, "600 K": 0.151}, "notes_on_the_results": {"cautions": ["Its response to a field was very uneven, or off by over 10% by the program's estimate, so it was run again without the field."]}}, "notes_on_the_results": {"remarks": ["6 of the 6 melts showed Bragg peaks at first, and ended amorphous only when cooled again, faster."]}, "run_times": ["r²SCAN+rVV10 relaxation, perturbation theory with a field and Allen–Feldman sums in our DFT code (102 atoms): 3,253 s on 16 vCPUs (AMD EPYC).", "r²SCAN+rVV10 relaxation, perturbation theory and Allen–Feldman sums in our DFT code (102 atoms): 3,250 s on 16 vCPUs (AMD EPYC)."]}